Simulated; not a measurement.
{"formula": "Ba3Al3P5", "space_group": "R-3c", "property": "refractive index and optical absorption", "method": {"name": "r²SCAN+rVV10 by independent particles, moved to HSE06's gap, without excitons, local fields, phonons or spin–orbit coupling", "program": "dft", "known_error": "In our tests on 54 crystals with direct gaps over 1.2 eV, it missed the refractive index measured below the gap by 3% on average, while Abbe numbers were about a quarter too high, and absorption near the edge was often only half the measured."}, "notes": ["The onsets share the error of HSE06's gap. In our tests on 150 semiconductors to which it gave 1 to 4 eV, HSE06 missed the measured gap by 0.3 eV on average, and was up to about 1 eV too narrow in ionic ones.", "Coordinates of k are in the reciprocal axes of the conventional cell.", "The remaining notes are on the crystal's structure and ground state.", "The gap in r²SCAN+rVV10 is typically 20 to 30% too narrow, by our tests."], "structure": {"cell": {"a": 14.593, "c": 29.032}, "sites": [["Ba", "6a", 0, 0, 0.25], ["Ba", "12c", 0, 0, 0.1006], ["Ba", "36f", 0.0231, 0.473, 0.3262], ["Al", "18e", 0.2704, 0, 0.25], ["Al", "36f", 0.0311, 0.4763, 0.0485], ["P", "18e", 0.6347, 0, 0.25], ["P", "36f", 0.0416, 0.2269, 0.9303], ["P", "36f", 0.0634, 0.2018, 0.3116]], "relaxed_in": "r²SCAN+rVV10", "starting_structure": "a measured one from the Crystallography Open Database"}, "values": {"refractive_index_at_long_wavelengths": 2.73, "electronic_permittivity": 7.47, "refractive_index_at_589_nm": 3.11, "refractive_index_at_589_nm_by_polarisation": {"across c": 3.12, "along c": 3.08}, "birefringence_at_long_wavelengths": 0.014, "birefringence_at_589_nm": 0.048, "abbe_number": null, "onset_of_direct_absorption_at_1_per_μm_eV": 2.26, "onset_above_band_gap_eV": 0.14, "onset_of_direct_absorption_at_10_per_μm_eV": 2.67, "direct_absorption_at_589_nm_per_μm": 0, "efficiency_of_an_ideal_solar_cell_0.5_μm_thick_by_direct_absorption_percent": 16.2}, "ground_state": {"method": "r²SCAN+rVV10", "program": "dft", "energy_above_hull_meV_per_atom": 0, "magnetic_order": "none"}, "notes_on_the_results": {"notes": ["Every transition is moved up by 0.41 eV, which makes the least direct gap 2.20 eV, as in HSE06. The band gap in HSE06 is 2.12 eV, and without phonons nothing is absorbed between the two.", "The transition across r²SCAN+rVV10's least direct gap, at a point near k = (0.14, 0.14, 0), is weak: its Kane energy 2|p|²/m is 0.02 eV, as a mean over polarisations (0.03 across c and 0.00 along c). The first transition at that point whose mean Kane energy is 1 eV or more lies 0.49 eV higher.", "The polarisations' onsets lie close together: their spread, from where one reaches 1 per μm to where all do, is 0.03 eV.", "Up to 9 eV, the mean ε₂, smoothed, has a peak of 13 at 4.9 eV.", "The mean index rises by 0.4317 from 656 to 486 nm, for an Abbe number of 4.9, which doesn't count, since the crystal absorbs at or near those wavelengths.", "Sunlight (AM1.5G) offers 12.1 mA/cm² above the band gap of 2.12 eV, of which a film 500 nm thick on a mirror, with no reflection at its front, absorbs 9.7 by direct transitions. With only the radiative loss of a perfect absorber with that gap, a film's efficiency would be 16.2%."]}, "run_times": {"this_property": ["HSE06 single point with band energies (66 atoms, 4 k-points, bands at 3 k-points): 71 s on 32 vCPUs (AMD EPYC).", "r²SCAN+rVV10 single point with independent-particle optics (66 atoms, 16 k-points, 407 empty bands): 64 min on 32 vCPUs (AMD EPYC).", "r²SCAN+rVV10 single point with independent-particle optics (66 atoms, 16 k-points, 1 k-point for the optics, 207 empty bands): 85 s on 16 vCPUs (AMD EPYC).", "Together these used 35 vCPU-hours."]}}